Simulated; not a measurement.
{"formula": "AuSbSe2", "space_group": "R-3m", "property": "relaxed structure and formation energy", "method": {"name": "r²SCAN+rVV10", "program": "our DFT code"}, "notes": ["A learned potential took the relaxation's first steps, and DFT finished it. No distortion of lower symmetry was looked for, except any that an order of spins or orbitals brings, so the crystal may be unstable against one.", "The values with spin–orbit coupling rest on a further run, with no atom moved. All the others leave it out. In our tests on six compounds, our DFT code and VASP differed by 0.01 eV per atom on average in the coupling's effect on the formation energy.", "The hull is built from a list of measured and predicted phases of these elements, in the same method. Most of those were relaxed by a learned potential and then loosely by DFT, which in a few left the potential's cell as it was.", "In our tests the cohesive energies of 22 transition metals missed by 0.4 eV per atom on average, and a compound carries its elements' errors in proportion.", "The formation energy is relative to fcc Au, rhombohedral Sb and trigonal Se.", "Without spin–orbit coupling, a narrow gap in r²SCAN+rVV10 of a compound of Sb, Te, Hg or Tl can be too wide as well as too narrow."], "caution": "Some of these results are doubtful; see the notes after them.", "values": {"formation_energy_eV_per_atom": -0.021, "energy_above_hull_meV_per_atom": 182, "cohesive_energy_eV_per_atom": 3.02, "band_gap_eV": 0.54, "gap_is_direct": false, "least_direct_gap_eV": 1.47, "density_g_per_cm3": 6.67, "volume_Å3_per_atom": 29.68, "magnetic_order": "none", "formation_energy_with_spin_orbit_eV_per_atom": 0.001, "band_gap_with_spin_orbit_eV": 0.44, "least_direct_gap_with_spin_orbit_eV": 1.38, "dimensions_of_bonding": 3, "is_polar": false, "nearest_neighbours_Å": {"Au–Se": 2.39, "Sb–Se": 2.86}, "neighbours": {"Au": "2 Se at 2.39 Å (180° apart)", "Sb": "6 Se at 2.86 Å [SbSe₆ octahedron, angles 86 to 94°]", "Se": "1 Au at 2.39 Å and 3 Sb at 2.86 Å"}, "lowest_mixture_of_other_formulas": [{"formula": "Sb2Se3", "space_group": "Pnma", "share_of_atoms": 0.625, "formation_energy_eV_per_atom": -0.289, "structure_is_from": "the Materials Project"}, {"formula": "AuSe", "space_group": "C2/m", "share_of_atoms": 0.25, "formation_energy_eV_per_atom": -0.088, "structure_is_from": "the Materials Project"}, {"formula": "Au", "share_of_atoms": 0.125}], "energy_above_that_mixture_meV_per_atom": 182}, "structure": {"cell": {"a": 4.175, "c": 23.593}, "sites": [["Au", "3a", 0, 0, 0], ["Sb", "3b", 0, 0, 0.5], ["Se", "6c", 0, 0, 0.1011]], "relaxed_in": "r²SCAN+rVV10", "before_relaxation": {"source": "a calculated one from the Alexandria database", "space_group": "R-3m", "cell": {"a": 4.336, "c": 23.416}, "sites": [["Au", "3a", 0, 0, 0], ["Sb", "3b", 0, 0, 0.5], ["Se", "6c", 0, 0, 0.1033]]}}, "notes_on_the_results": {"notes": ["With a gap as narrow as this crystal's, r²SCAN+rVV10 can put the wrong valley lowest, as it does in Ge.", "Through its 6 Se, Sb shares edges with 6 Sb. That count leaves out Au.", "Another structure of this formula, one built by analogy with a form of CuSbSe₂, in space group Pnma, lies 41 meV per atom below the crystal. That structure has a formation energy of −0.062 eV per atom and 26.4 Å³ per atom, and is listed with 16 atoms in its primitive cell. On its own mesh of k-points, that structure's gap is 0.7 eV in r²SCAN+rVV10 (a full calculation, which looks between those k-points, may find it up to 1 eV narrower, or closed).", "No moments survive from a start with parallel spins.", "The band gap is indirect, from a point near k = (0.27, 0.27, 1.5) to a point near k = (0.28, 0, 0.34). The least direct gap lies at a point near k = (0.27, 0, 0.56). Here k is in the reciprocal axes of the conventional cell."], "on_the_method": {"known_error": "On compounds with a large volume per atom in our tests, it missed measured formation enthalpies by 0.06 eV per atom and volumes by 1.7% on average. Its competing phases and elements may have used any of our builds. Put on one zero, their energies agreed within 0.13 meV per atom in nine of ten, but about one magnetic run in fifty ended in another state."}}, "run_times": {"relaxation_and_ground_state": ["The learned potential PET-MAD, first guess at the structure, which DFT may not use (4 atoms): 11 s on 4 vCPUs (AMD EPYC).", "Our DFT code, r²SCAN+rVV10 single point, 3 runs (4 atoms): from 5 s (108 k-points) to 11 s (392 k-points) on 4 vCPUs (AMD EPYC), summing to 23 s.", "Our DFT code, r²SCAN+rVV10 relaxation (4 atoms, 196 k-points, 6 steps): 12 s on 4 vCPUs (AMD EPYC).", "Our DFT code, r²SCAN+rVV10 single point with band energies, 3 runs (4 atoms, 242 k-points): from 9 s (bands at 77 k-points) to 13 s (bands at 151 k-points) on 4 vCPUs (AMD EPYC), summing to 31 s.", "Our DFT code, r²SCAN+rVV10+SOC single point with band energies (4 atoms, 108 k-points, bands at 12 k-points): 10 s on 4 vCPUs (AMD EPYC).", "Together these used 5.8 vCPU-minutes."]}}